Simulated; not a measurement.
{"formula": "ScCo3Si2", "space_group": "P6/mmm", "property": "electric field gradients and quadrupole couplings", "method": {"name": "r²SCAN", "program": "dft", "known_error": "In our tests on 74 crystals, 83 quadrupole couplings of various elements lay typically 10% from the measured ones, and within 25% four times in five, though small ones can be far off."}, "notes": ["The gradients are for atoms at rest. Vzz is the tensor's principal value of largest size. A coupling is the size of eQVzz/h, for the isotope's tabulated quadrupole moment Q (Stone, IAEA, INDC(NDS)-0833, 2021).", "The remaining notes are on the crystal's structure and ground state.", "r²SCAN puts the magnetic metals Cr, Fe and Co too low in energy beside many of their compounds, so one that has been made can seem unstable, most of all where that element is among its competing phases."], "caution": "Some of these results are doubtful; see the notes after them.", "structure": {"cell": {"a": 4.992, "c": 3.496}, "sites": [["Sc", "1a", 0, 0, 0], ["Co", "3g", 0.5, 0, 0.5], ["Si", "2c", "1/3", "2/3", 0]], "relaxed_in": "r²SCAN", "starting_structure": "a calculated one from the Open Quantum Materials Database"}, "values": {"sites": {"Sc": {"Vzz_1e21_V_per_m2": 1.02, "asymmetry": 0.0, "Vzz_axis": "along c", "isotope": "45Sc", "quadrupole_coupling_size_MHz": 5.43, "highest_NQR_line_MHz": 1.16}, "Co": {"Vzz_1e21_V_per_m2": -2.06, "asymmetry": 0.55, "isotope": "59Co", "quadrupole_coupling_size_MHz": 20.9, "highest_NQR_line_MHz": 4.34}, "Si": {"Vzz_1e21_V_per_m2": -4.7, "asymmetry": 0.0}}}, "ground_state": {"method": "r²SCAN", "program": "dft", "energy_above_hull_meV_per_atom": 32, "magnetic_order": "none"}, "notes_on_the_results": {"notes": ["At Co and Si, a coarser mesh of k-points may change the gradient by up to a quarter, or by 0.04 × 10²¹ V/m² where it is small."]}, "run_times": {"this_property": ["r²SCAN single point with electric field gradients, 2 runs (6 atoms): 16 s (3,042 k-points) and 27 s (6,647 k-points) on 4 vCPUs (AMD EPYC)."]}}